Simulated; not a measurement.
{"property": "cleavage", "host": "Sc", "host_structure": "hcp", "plane": "(0 0 0 1)", "series": ["The cleavage of hcp Sc", "The cleavage of hcp crystals on (0 0 0 1)"], "definition": "The work of separation is the energy to part the crystal at a cut, per unit area, and so is the sum of the two new faces' energies. The rigid one moves the two sides apart with no atom relaxed, and the traction is its slope with the opening. The cut is the one with the lowest relaxed work that was found in the plane's own cell, and the lowest work also counts any wider cell that was searched. Griffith's toughness is the stress intensity at which a sharp mode-I crack on this plane releases the lowest work, by anisotropic elasticity in plane strain. It is given as a range over the directions of the crack's front. It leaves out lattice trapping and plastic flow, so a ductile metal's real toughness is far higher. The z axis is the plane's normal, so a slab's upper face is (0 0 0 1).", "method": "r²SCAN in VASP 6.6.1 (a patched build), on 6 atoms that are 15.6 Å thick, in a cell of 3.33 × 3.33 Å at 60°, with about 12.5 Å of vacuum once they're apart. The learned potential PET-MAD ranked 1 cut of the plane's own cell, and searched the lowest for other forms, in 32 relaxations from shakes and bursts of heat. It searched 1 doubled cell and the 2×2 one likewise, for reconstructions and stepped cuts, in 179 more. r²SCAN then relaxed the starts that are listed, and every value and structure here is DFT's. No atom was added or removed, and a reconstruction of a longer period would be missed. Proposed forms in which a layer peels off, or a whole dense plane of a clean face slides onto other sites, were left out, since in a metastable crystal they begin another phase. The slab's middle, with 2 of its atoms, was held as in the crystal. The rest was relaxed on 108 k-points, and the energy is on 289 k-points, with Methfessel–Paxton smearing of 0.16 eV and, where its faces differ, a dipole correction. A relaxation had that only if the slab has a gap and its two vacuum levels differ by over 1 eV. The closed cell has the same points in the plane, and its cut was opened by lengthening its third vector, with fewer points along that as it opens, which can move the curve's tail by up to 3% of the work. All values are from plane waves to 600 eV and the PAW dataset Sc_sv_GW. Stresses were corrected for the basis's Pulay stress. The clean cells were run without spin. PBEsol, RPBE and r²SCAN+rVV10 repeated the key energies, and the traction at r²SCAN's peak, as single points on its structures, strained to their own lattices, but for r²SCAN+rVV10, which is on r²SCAN's. The other functionals had the starting moments of r²SCAN's magnetic states, and tried no others. Bader's charges aren't given, since this crystal's density seems to have maxima between its atoms, each of which critic2 gives to one neighbour by chance. Neighbours are listed out to 3.94 Å, or to 1.22 times the nearest one's distance if that is more, and gaps are those on the k-mesh. There is no spin–orbit coupling, zero-point motion or temperature.", "known_errors": "The main method missed its check against published measurements, most of them taken from abstracts or at second hand: Griffith's toughness was off by 64% (1.3 MPa√m) at the median of 12 measured planes of metallic crystals, and too low in 9, as plastic flow adds to the real one, and the order was right in 60% of the pairs whose measurements differ by over 30%. The plane of lowest toughness was one that is seen to cleave most readily in 36 of 47 crystals. In a sample of planes, a finer k-mesh or a thicker slab moved the work by under 1%, but by 3% where a face reconstructs deeply. Single points in a second code, our DFT code, on the same structures gave most works within 2%, and all within about 4%. With dispersion a slab still attracts its images: twice the vacuum raised such functionals' works by up to 0.013 J/m², which is 3% of a layered crystal's. A harder search of the wider cells was then added wherever a wider form competes, except in metallic elements, but such a plane may have a still lower one. The traction is that of the cut of the lowest rigid work, and on the learned potential another cut's peak is over 10% lower in 4% of planes.", "doubts": ["r²SCAN gives the unstrained Sc moments of up to 0.26 μB, which lower it by 31 meV an atom. It isn't a ferromagnet, so that was taken as the functional's error, and its own atoms were given no moments."], "rigid_work_of_separation_J_per_m2": {"r2SCAN": 2.79, "PBEsol": 2.82, "RPBE": 2.37, "r2SCAN+rVV10": 3.03}, "relaxed_work_of_separation_J_per_m2": {"r2SCAN": 2.77, "PBEsol": 2.8, "RPBE": 2.35, "r2SCAN+rVV10": 3.02}, "agreement_on_the_lowest_work": "The methods span 0.67 J/m², or 24% of their mean size.", "peak_traction_GPa": {"r2SCAN": 11.5, "PBEsol": 10.9, "RPBE": 9.59, "r2SCAN+rVV10": 12.0}, "agreement_on_the_traction": "The methods span 2.41 GPa, or 22% of their mean size.", "opening_at_the_peak_r2SCAN_ang": 0.95, "Griffith_toughness_r2SCAN_MPa_sqrt_m": [0.466, 0.466], "stiffness_along_the_normal_r2SCAN_GPa": 97, "cut": {"bonds_broken_in_the_cell": "3 Sc–Sc of 3.23 Å", "outermost_atoms": "1 Sc on both faces", "gap_between_its_atomic_planes_ang": 2.59, "bonds_broken_per_nm2": 31.2, "rigid_work_per_broken_bond_r2SCAN_eV": 0.56}, "perfect_crystal_r2SCAN": {"space_group": "P6_3/mmc (194)", "conventional_cell_to_which_the_indices_refer": {"a_ang": 3.33, "c_ang": 5.185, "gamma": 120.0}, "atoms": [{"element": "Sc", "neighbours_ang": "6 Sc at 3.228, 6 Sc at 3.330"}]}, "rigid_opening_r2SCAN": {"columns": ["opening_ang", "energy_J_per_m2", "traction_GPa"], "rows": ["0 | 0.0 | 0.0", "0.15 | 0.037 | 4.58", "0.3 | 0.128 | 7.27", "0.45 | 0.247 | 8.62", "0.6 | 0.385 | 9.97", "0.8 | 0.599 | 11.2", "0.95 | 0.77 | 11.5", "1.05 | 0.884 | 11.4", "1.4 | 1.267 | 10.4", "1.9 | 1.736 | 8.22", "2.6 | 2.207 | 5.33", "3.6 | 2.568 | 2.24", "apart | 2.79 | –"]}, "starts_on_the_coarser_mesh_r2SCAN": [{"start": "the rigid cut", "work_J_per_m2": 2.77, "ended": "as the one given"}, {"start": "a shake of the best", "work_J_per_m2": 2.77}], "relaxed_slab_r2SCAN": {"work_function_eV": 3.56, "outermost_atoms_of_either_face": [{"element": "Sc", "depth_ang": 0.0, "moved_outwards_ang": -0.04, "moved_sideways_ang": 0.0, "neighbours_ang": "3 Sc at 3.174, 6 Sc at 3.330"}], "structure": {"cell_ang": [[3.33, 0.0, 0.0], [1.665, 2.884, 0.0], [0.0, 0.0, 25.5]], "atoms_ang": ["Sc -1.665 -0.961 6.295", "Sc -1.665 0.961 8.820", "Sc -1.665 -0.961 11.435", "Sc -1.665 0.961 14.028", "Sc -1.665 -0.961 16.643", "Sc -1.665 0.961 19.169"]}}, "run_times": ["r²SCAN relaxation of the crystal, in VASP (2 atoms): 484 s on 16 vCPUs (AMD EPYC).", "a search of cuts and their faces on the learned potential PET-MAD (6 atoms): 61 s on 16 vCPUs (Intel Xeon).", "r²SCAN relaxation of a slab, in VASP (6 atoms): 180 s on 16 vCPUs (Intel Xeon).", "r²SCAN relaxation of a slab, from a shake, in VASP (6 atoms): 595 s on 16 vCPUs (AMD EPYC).", "r²SCAN single point of the closed cell, in VASP (6 atoms): 199 s on 16 vCPUs (AMD EPYC).", "r²SCAN single point of a slab, in VASP, 2 runs (6 atoms): 210 to 269 s each on 16 vCPUs (AMD EPYC).", "r²SCAN single point of a partly opened cut, in VASP, 11 runs (6 atoms): 145 to 312 s each on 16 vCPUs (AMD EPYC, Intel Xeon).", "PBEsol relaxation of the crystal, in VASP (2 atoms): 103 s on 16 vCPUs (AMD EPYC).", "PBEsol single point of the closed cell, in VASP (6 atoms): 84 s on 16 vCPUs (AMD EPYC).", "PBEsol single point of a slab, in VASP, 2 runs (6 atoms): 78 to 120 s each on 16 vCPUs (AMD EPYC, Intel Xeon).", "PBEsol single point of a partly opened cut, in VASP (6 atoms): 102 s on 16 vCPUs (AMD EPYC).", "RPBE relaxation of the crystal, in VASP (2 atoms): 97 s on 16 vCPUs (AMD EPYC).", "RPBE single point of the closed cell, in VASP (6 atoms): 91 s on 16 vCPUs (AMD EPYC).", "RPBE single point of a slab, in VASP, 2 runs (6 atoms): 76 to 78 s each on 16 vCPUs (AMD EPYC).", "RPBE single point of a partly opened cut, in VASP (6 atoms): 111 s on 16 vCPUs (AMD EPYC).", "r²SCAN+rVV10 single point of the closed cell, in VASP (6 atoms): 205 s on 16 vCPUs (AMD EPYC).", "r²SCAN+rVV10 single point of a slab, in VASP, 2 runs (6 atoms): 183 to 234 s each on 16 vCPUs (AMD EPYC).", "r²SCAN+rVV10 single point of a partly opened cut, in VASP (6 atoms): 306 s on 16 vCPUs (Intel Xeon).", "a search of faces in a wider cell on the learned potential PET-MAD, 2 runs (12 to 24 atoms): 80 to 174 s each on 16 vCPUs (AMD EPYC).", "r²SCAN phonons and stiffness of the unstrained crystal, in VASP (36 atoms): 9,029 s on 32 vCPUs (Intel Xeon)."]}